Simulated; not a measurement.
{"formula": "MgSn2O3", "space_group": "Pnma", "property": "point defect", "of": {"defect": "Li on Mg's site"}, "method": {"name": "r²SCAN supercell at one k-point, searched from several starting structures in PBEsol, corrected for its size, and set against HSE06's band edges", "program": "VASP 6.6.1, with our DFT code for the band edges and the permittivity, and pydefect 0.10.1 for the correction", "known_error": "Twenty-four acceptors' levels were 0.26 eV from measured ones on average, and mostly too deep; formation energies were 0.5 eV off for Schottky and Frenkel pairs, nearly all in halides, and a like calculation of neutral oxygen vacancies was 0.8 eV off."}, "notes": ["Charges from +1 to −1 were calculated, in a supercell of 96 atoms whose images lie 9.6 Å apart. There, at one mean-value k-point, away from Γ, VASP relaxed eight defect structures with PBEsol, and then, with r²SCAN, the best at each charge that the defect held. A relaxation stops, often at its first step in the second functional, once it is predicted to gain under 4 meV more in the first or 8 meV in the second, and that gain is counted. One that runs out of steps may have up to 50 meV left. The size correction (after Kumagai and Oba) uses a static permittivity of 12 to 20 by axis.", "Only the nearest neighbours are listed, so longer bonds may be left out.", "The remaining notes are on the crystal's structure and ground state.", "The gap in r²SCAN is typically 20 to 30% too narrow, by our tests."], "caution": "Some of these results are doubtful; see the notes after them.", "values": {"host_band_gap_eV": 1.62, "stable_charges": [0, -1], "transition_levels": [{"charges": "0/-1", "above_valence_band_eV": 0.04, "below_conduction_band_eV": 1.59, "kind": "shallow acceptor"}], "formation_energy_with_fermi_level_at_valence_band_top_eV": {"0": 0.67, "-1": 0.71}, "formation_energy_with_fermi_level_in_mid_gap_eV": -0.1, "growth_for_these_energies": {"favours_the_defect": "most", "chemical_potentials_from_elements_at_0_K_eV": {"Li": -1.98, "Mg": -3.18}, "in_equilibrium_with": ["the phases into which the crystal would decompose, in its place", "elemental Sn", "solid SnO₂ from the Materials Project", "solid Mg₂SnO₄ from Alexandria", "solid Li₂SnO₃"]}}, "structure": {"cell": {"a": 6.298, "b": 3.62, "c": 16.485}, "sites": [["Mg", "4c", 0.2205, 0.25, 0.1681], ["Sn", "4c", 0.2677, 0.25, 0.5037], ["Sn", "4c", 0.3571, 0.25, 0.8326], ["O", "4c", 0.0409, 0.25, 0.2675], ["O", "4c", 0.088, 0.25, 0.0513], ["O", "4c", 0.1771, 0.25, 0.6346]], "relaxed_in": "r²SCAN", "starting_structure": "a calculated one from the Open Quantum Materials Database"}, "ground_state": {"method": "r²SCAN", "program": "our DFT code", "energy_above_hull_meV_per_atom": 101, "magnetic_order": "none"}, "notes_on_the_results": {"notes": ["Aligned by the mean electrostatic potential, HSE06's valence-band top lies 0.23 eV below r²SCAN's, and its conduction-band bottom 0.12 eV above r²SCAN's, whose gap is 1.27 eV with the supercell's settings. These values leave out spin–orbit coupling, which hardly changes the ground state's gap. Unless it is said below, a deep level stays put while those edges move, so its depth changes by that edge's shift.", "The level (0/−1) is shallow: no deeper state of its hole was found by a search that began in PBEsol, and a hydrogen-like model with a calculated band mass of 0.69 free-electron masses binds it by roughly 0.038 eV.", "At a charge of −1, it has 4 O at 2.00 to 2.09 Å, where Mg had 5 O at 1.99 to 2.28 Å (of which 1 O is now 2.59 Å away).", "These energies put the crystal 101 meV per atom above its competing phases of other formulas, so it is taken as level with them, which narrows the chemical potentials' range or fixes them.", "With the Fermi level at the valence-band top, the formation energy is 1.24 eV at a charge of +1. By these runs that charge is never stable, and in a larger cell the defect may not keep it.", "O₂ is taken as no richer than at 1000 K and 1 bar, and all else is at 0 K. With the Fermi level less than 0.92 eV below the conduction-band bottom its energy is below zero, so it would form until it had pushed the Fermi level back. No growth is in equilibrium with so unstable a crystal. Its own atoms' chemical potentials are on average 0.10 eV higher than those that are used, and one element's may be many times that, which would shift the formation energies, but not the levels."]}, "run_times": {"this_property": ["Our DFT code, r²SCAN single point (24 atoms, 30 k-points): 14 s on 4 vCPUs (AMD EPYC).", "Our DFT code, HSE06 single point with band energies (24 atoms, 64 k-points, bands at 1 k-point): 2.7 min on 32 vCPUs (AMD EPYC).", "Our DFT code, r²SCAN single point with band energies (24 atoms, 64 k-points, bands at 4 k-points): 30 s on 4 vCPUs (AMD EPYC).", "Our DFT code, r²SCAN DFPT Γ-point phonons, permittivity and Born charges with their ground state (24 atoms, 48 k-points, 231-point k-mesh for the density and further k-points of its own for the field's response): 4.8 min on 16 vCPUs (AMD EPYC).", "pydefect, finite-size charge corrections, 8 runs: 2 to 3 s each on 4 vCPUs (Intel Xeon), summing to 21 s.", "Its runs, timed or not, include those on the perfect crystal, and any on an element, but not those behind its hull of competing phases."]}}